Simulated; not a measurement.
{"formula": "Ti6IrBi", "space_group": "Pm-3", "property": "electric field gradients and quadrupole couplings", "method": {"name": "r²SCAN", "program": "dft", "known_error": "In our tests on 74 crystals, none a known magnet or with a U, 83 quadrupole couplings lay typically 10% from the measured ones, but small ones can be far off, and in four salts with nearly degenerate d orbitals Fe's Mössbauer splittings were mostly 1.6 to 3 times too large."}, "notes": ["The gradients are for atoms at rest. Vzz is the tensor's principal value of largest size. A coupling is the size of eQVzz/h, for the isotope's tabulated quadrupole moment Q (Stone, IAEA, INDC(NDS)-0833, 2021).", "Spin–orbit coupling is left out, which can move the gradients at and beside Ir and Bi. In our tests it moved some heavy elements' by next to nothing, and Bi's in Bi₂Se₃ by over half."], "caution": "Some of these results are doubtful; see the notes after them.", "structure": {"cell": {"a": 5.136}, "sites": [["Ti", "6f", 0.2341, 0, 0.5], ["Ir", "1a", 0, 0, 0], ["Bi", "1b", 0.5, 0.5, 0.5]], "relaxed_in": "r²SCAN", "starting_structure": "a calculated one from the Open Quantum Materials Database"}, "values": {"sites": {"Ti": {"Vzz_1e21_V_per_m2": -4.9, "asymmetry": 0.08, "Vzz_axis": "along ⟨100⟩", "isotope": "49Ti", "quadrupole_coupling_size_MHz": 29.2, "highest_NQR_line_MHz": 6.26}, "Ir": {"Vzz_1e21_V_per_m2": null}, "Bi": {"Vzz_1e21_V_per_m2": null}}}, "ground_state": {"method": "r²SCAN", "program": "dft", "energy_above_hull_meV_per_atom": 28, "magnetic_order": "antiferromagnetic", "kind_of_order_is_decided_in_this_method": false}, "notes_on_the_results": {"notes": ["In 10²¹ V/m², Vzz comes out as −0.54 (asymmetry 0.80) at Ir and +0.67 (asymmetry 0.58) at Bi. That isn't given as a value, since this run lacks the harder PAW data that we use for that element.", "Among the atoms of Ti, Vzz lies along 3 different directions.", "The gradients are those of the magnetic state, whose order, uneven filling of the orbitals or slight distortion can give a site a gradient or an asymmetry that the structure's symmetry forbids. Where it makes a site's atoms differ, the largest is given. Vzz runs from −4.90 to −4.67 at Ti. An NQR line leaves out the hyperfine field of that order, which would split it.", "Where the asymmetry is near 1, Vzz's sign and axis say little.", "The remaining notes are on the crystal's structure and ground state.", "The magnetic order is undecided, since the lowest states are too close to rank with confidence. Only some starts reach its moments, and DFT often gives such a metal moments that the real one lacks, so this one's may not be real."]}, "run_times": {"this_property": ["r²SCAN single point with electric field gradients, 2 runs (16 atoms, spin-polarised): 42 s (320 k-points) and 75 s (700 k-points) on 16 vCPUs (AMD EPYC)."]}}